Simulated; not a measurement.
{"material": "amorphous La₄₀Si₃₇Y₁₇Ti₆ oxynitride with 31% N", "family": "silicate, aluminate and oxynitride glasses", "design": {"Al": 0, "Mg": 0, "Sr": 0, "La": 40, "Y": 17, "Sc": 0, "Ta": 0, "Ti": 6, "nitrogen": 31}, "nominal_atomic_percent": {"La": 16.1, "Si": 14.89, "Y": 6.84, "Ti": 2.42, "O": 41.23, "N": 18.52}, "method": "A learned potential (a NEP fitted to r²SCAN) cooled 16 melts of about 400 atoms from 3673 K at 7 K/ps in LAMMPS. Anions were kept from pairing in the melts, and any percentage of N in the name is of the anions. The densities and neighbours are the potential's, at 300 K, over the 16 that stayed amorphous. The mean coordination counts the anions around a cation, which lie within 3.2 Å of La, 2.1 Å of Si, 2.55 Å of Ti and 3 Å of Y, or 0.1 Å more for nitrogen. The neighbours are counted in the same way. The rest are means over small cells, which the potential quenched faster. r²SCAN in the DFT code relaxed the atoms without spin, in a cell whose volume the potential had set, and HSE06 was run on the result. A gap lies between a cell's highest filled and lowest empty levels at Γ, so tail and defect states count. The formation energy is from the elements' crystals and O₂ and N₂ molecules, with no correction. The quench is many orders of magnitude faster than any real melt's, and the glass has no hydrogen or pores, so a deposited film may be denser or lighter. This composition may crystallise, unmix or lose nitrogen when it is really melted.", "check_against_measurements": {"summary": "This method's density was compared with 56 measurements on bulk silicate, aluminate and oxynitride glasses, of which 23 were new after the potential's last refit. It was 4% low on average and 11% low at worst, in the only glass with Ta, and a change between two glasses was off by 3.7% (root mean square). Only one glass had Ti, and every one with nitrogen also had Mg, Sr, Sc, Y or La. The number density is the same quantity over the known mean mass, so it has the same errors. No deposited film was compared, and nor was any gap, formation energy or coordination number.", "properties": {"density": {"bar": "met", "least_change_taken_as_resolved": "8%"}, "number density": {"bar": "met", "least_change_taken_as_resolved": "8%"}}}, "density_g_per_cm3": {"mean": 4.904, "standard_error": 0.009}, "atoms_per_nm3": {"mean": 68.693, "standard_error": 0.134}, "mean_coordination": {"mean": 5.697, "standard_error": 0.013}, "formation_energy_ev_per_atom": {"mean": -2.797, "standard_error": 0.012}, "r2scan_gap_ev": {"mean": 2.909, "standard_error": 0.117}, "hse06_gap_ev": {"mean": 3.861, "standard_error": 0.091}, "each_glass_density_g_per_cm3": [4.906, 4.976, 4.914, 4.852, 4.9, 4.975, 4.874, 4.905, 4.899, 4.904, 4.874, 4.889, 4.861, 4.891, 4.883, 4.962], "neighbours": {"La": {"O": {"number": 5.256, "distance_angstrom": 2.575}, "N": {"number": 1.909, "distance_angstrom": 2.694}}, "Si": {"O": {"number": 2.048, "distance_angstrom": 1.66}, "N": {"number": 1.952, "distance_angstrom": 1.722}}, "Ti": {"O": {"number": 2.364, "distance_angstrom": 1.963}, "N": {"number": 2.273, "distance_angstrom": 1.961}}, "Y": {"O": {"number": 4.644, "distance_angstrom": 2.343}, "N": {"number": 1.662, "distance_angstrom": 2.47}}}, "small_cells": {"asked": 6, "relaxed": 6, "with_hse06": 6, "whose_relaxation_ended_early": 0, "with_crystalline_order": 0}, "run_times": ["a learned potential's quench at 7 K/ps in LAMMPS, 4 melts to a run, 4 runs (400 atoms): 3,181 to 3,500 s each on 4 vCPUs (AMD EPYC).", "a learned potential's quench of 6 small cells in LAMMPS (82 atoms): 276 s on 4 vCPUs (AMD EPYC).", "r²SCAN relaxation, 6 runs (77 to 82 atoms): 40 to 216 s each on 16 vCPUs (AMD EPYC).", "r²SCAN single point, 6 runs (77 to 82 atoms): 9 to 20 s each on 16 vCPUs (AMD EPYC, Intel Xeon).", "HSE06 single point, 6 runs (77 to 82 atoms): 18 to 36 s each on 16 vCPUs (AMD EPYC, Intel Xeon)."]}